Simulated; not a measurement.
{"formula": "SrTiO3", "space_group": "Pm-3m", "property": "a dopant's or impurity's charge states, levels and formation energy", "of": {"defect": "Pb on Ti's site"}, "series": ["Guests on Ti's site in SrTiO3 (Pm-3m)", "Pb on Ti's site in different crystals"], "results": {"r²SCAN": {"method": {"name": "r²SCAN supercell at one k-point, searched from several starting structures in PBEsol, corrected for its size, and set against HSE06's band edges, with the energies of the states that are stable or nearly so from a larger supercell of 130 atoms", "program": "VASP 6.6.1 for the supercells and the alignment of the band edges, and our DFT code for the host's permittivities, gap in HSE06 and competing phases, with our own scripts for the search, the relaxations and the size correction", "known_error": "As it's run here, against 16 measured levels of s and p elements on a site (12 in Si or Ge), this method was 0.09 eV off on average, or 7% of the gap (34% at worst), where guessing mid-gap is 31% off. That passed our mark. It gave no value for 2 more. The tests of the method as it's run here weren't blind: the calculation, and our rules for which values count, were refined after results on those cases had been seen, though nothing was fitted to them. Formation energies were checked only for 8 interstitial 3d metals in Si, and were 0.43 eV (16%) from measured ones on average, and mostly too low.", "formation_energies": "They are VASP's, all lowered by 0.02 eV, which is our DFT code's difference from it on single points at a charge of 0, each with its own elements. That is because VASP's PAW files here are lighter."}, "values": {"host_band_gap_in_HSE06_eV": 3.33, "stable_charges": [0, -2], "transition_levels": [{"charges": "0/-2", "above_valence_band_eV": 3.11, "below_conduction_band_eV": 0.22}], "formation_energy_with_fermi_level_at_valence_band_top_eV": {"0": 1.04, "-1": 4.54, "-2": 7.25}, "formation_energy_with_fermi_level_in_mid_gap_eV": 1.04, "growth_for_these_energies": {"favours_the_defect": "most", "chemical_potentials_from_elements_at_0_K_eV": {"Pb": -1.39, "Ti": -8.87}, "in_equilibrium_with": ["O₂ gas at 1000 K and 1 bar", "solid PbO from the Materials Project", "solid Sr₄Ti₃O₁₀ from the Materials Project"]}}, "bader_charges": {"method": "Bader's partition of r²SCAN's density in our DFT code, on VASP's structures and spins, in units of e. They are usually much smaller than formal charges.", "by_the_cell's_charge": {"0": {"guest": 2.24, "atom_that_it_replaces": 2.34, "nearest_neighbours": [{"element": "O", "count": 6, "mean_charge": -1.29, "in_the_perfect_crystal": -1.32}]}, "−2": {"guest": 1.41, "atom_that_it_replaces": 2.34, "nearest_neighbours": [{"element": "O", "count": 6, "mean_charge": -1.27, "in_the_perfect_crystal": -1.32}]}}}, "second_code": {"method": "Our DFT code repeated the stable states in r²SCAN as single points on VASP's structures and spins, with its own PAW files and its own energies of the elements. It then searched each for a lower electronic state, with the spin free and the atoms held. The structures, the band edges, any change in a larger supercell and any hydrogen-like estimate are taken from the first calculation, so those aren't checked. For a localised carrier only the closed shell at its structure was repeated, since its energy is taken from that.", "levels_above_valence_band": {"(0/−2)": {"VASP_eV": 3.11, "dft_eV": 3.06, "difference_as_percent_of_the_gap": -1.4}}, "formation_energy_from_the_elements_in_mid_gap": {"VASP_eV": 8.54, "dft_eV": 8.52, "difference_as_percent": -0.2}, "search_by_charge": {"0": "It found no state more than 0.05 eV lower.", "−2": "It found no state more than 0.05 eV lower."}}}, "HSE06": {"method": {"name": "HSE06 supercell at one k-point, with the atoms relaxed from where r²SCAN left them after a search in PBEsol, and corrected for its size, with r²SCAN's changes of energy in a larger supercell of 130 atoms", "program": "Our DFT code, after the semilocal runs in VASP 6.6.1, with our own scripts for the search, the relaxations and the size correction", "known_error": "As it's run here, against 18 measured levels of s and p elements on a site (13 in Si or Ge), this method was 0.08 eV off on average, or 9% of the gap (36% at worst), and mostly too high, where guessing mid-gap is 32% off. That passed our mark. The tests of the method as it's run here weren't blind: the calculation, and our rules for which values count, were refined after results on those cases had been seen, though nothing was fitted to them."}, "values": {"host_band_gap_eV": 3.33, "stable_charges": null, "transition_levels": [{"charges": "+1/0", "above_valence_band_eV": null, "below_conduction_band_eV": null}, {"charges": "0/-2", "above_valence_band_eV": 3.04, "below_conduction_band_eV": 0.29}]}}, "DD-RSH-CAM": {"method": {"name": "DD-RSH-CAM supercell at one k-point, with the atoms relaxed from where r²SCAN left them after a search in PBEsol, and corrected for its size, with r²SCAN's changes of energy in a larger supercell of 130 atoms", "program": "Our DFT code, after the semilocal runs in VASP 6.6.1, with our own scripts for the search, the relaxations and the size correction", "known_error": "As it's run here, against 16 measured levels of s and p elements on a site (13 in Si or Ge), this method was 0.10 eV off on average, or 10% of the gap (42% at worst), and mostly too high, where guessing mid-gap is 31% off. That passed our mark. It gave no value for 2 more. The tests of the method as it's run here weren't blind: the calculation, and our rules for which values count, were refined after results on those cases had been seen, though nothing was fitted to them."}, "values": {"host_band_gap_eV": 4.27, "stable_charges": null, "transition_levels": [{"charges": "+1/0", "above_valence_band_eV": null, "below_conduction_band_eV": null}, {"charges": "0/-2", "above_valence_band_eV": 3.63, "below_conduction_band_eV": 0.63}]}}}, "agreement": "This defect has no settled list of stable charges in HSE06 or DD-RSH-CAM, so the functionals aren't compared on those, or on whether it has donor or acceptor levels. The one level that can be compared is (0/−2): r²SCAN, HSE06 and DD-RSH-CAM put it 93%, 91% and 85% of the way up their gaps, and differ by 8% of the gap. Levels that aren't settled in HSE06 and DD-RSH-CAM are left out of this comparison, and may differ more. These results aren't independent: the hybrids start from r²SCAN's structures and spins, or from each other's, and try no other charge, and r²SCAN takes HSE06's band edges.", "formation_energy_from_the_elements_in_mid_gap": {"about": "The guest comes from its element at 0 K, and any atom that it replaces returns to its own, so no compound limits their chemical potentials. The Fermi level is in the middle of HSE06's gap, and each method has its own lowest charge there. The elements have r²SCAN's structures and magnetic orders in each method, but for weak moments and moves worth under 0.05 eV, and any change that r²SCAN found in a larger supercell is added in each. Unless it's noted otherwise, the r²SCAN and rev-vdW-DF2 values are VASP's, shifted by our DFT code's difference from it on single points in r²SCAN. The HSE06 value comes from the same code and supercells as its levels, with no dispersion forces. The rev-vdW-DF2 value comes from single points in VASP on r²SCAN's structures and spins, at each charge within 0.5 eV of the lowest in r²SCAN. HSE06's and rev-vdW-DF2's formation energies haven't been checked against measurements. HSE06's value rests on elemental Ti, and a hybrid is poorly suited to a metal with partly filled d bands.", "r²SCAN": {"program": "VASP, shifted towards our DFT code", "charge": 0, "energy_eV": 8.52}, "HSE06": {"program": "our DFT code", "charge": 0, "energy_eV": 8.61, "by_charge_with_fermi_level_at_valence_band_top_eV": {"0": 8.61, "−2": 14.69}}, "rev-vdW-DF2": {"program": "VASP, shifted towards our DFT code", "charge": 0, "energy_eV": 8.39}, "agreement": {"on_the_sign": "they agree", "spread_eV": 0.22, "spread_as_percent_of_the_mean_size": 3}}, "explaining_quantities": {"about": "These are for the first supercell, and the charges that came out stable, except those whose energy is only an estimate. Each functional relaxes from the last one's structure, and stops once it's predicted to gain under 8 meV more (16 in r²SCAN, after its first step), so distances may be a few hundredths of an Å off its own minimum, or still the last one's. One k-point can split bonds that should be equal, by as much as 6% for a soft centre in a narrow gap, and so a splitting of that size doesn't show a real distortion. A guest's move off its site may be false too. Orbitals are Kohn–Sham ones at the supercell's one k-point, which misses the band edges, and count from that functional's own valence-band top with no correction for the cell's charge, so they aren't transition levels. The nearest atoms needn't all be bonded.", "host_band_edges_on_r²SCAN's_structure_with_the_mean_potentials_aligned": {"r²SCAN": {"valence_band_top_eV": 0.0, "conduction_band_bottom_eV": 2.24}, "HSE06": {"valence_band_top_eV": -0.7, "conduction_band_bottom_eV": 2.63}}, "r²SCAN": {"moments_and_shares": "within VASP's atomic spheres", "nearest_atoms_of_the_replaced_atom_Å": {"O": [1.95, 1.95, 1.95, 1.95, 1.95, 1.95]}, "by_charge": {"+1": {"is_settled": false, "nearest_atoms_Å": {"O": [2.08, 2.08, 2.09, 2.09, 2.09, 2.11]}, "guest_off_its_site_Å": 0.01, "largest_move_of_a_host_atom_Å": 0.34, "percent_of_the_trapped_carrier_on_the_guest": 1}, "0": {"nearest_atoms_Å": {"O": [2.08, 2.08, 2.09, 2.09, 2.1, 2.1]}, "guest_off_its_site_Å": 0.0, "largest_move_of_a_host_atom_Å": 0.36, "the_cell's_moment_μB": 0, "highest_filled_orbital": {"eV": -0.38, "percent_on_the_guest": 0}, "lowest_empty_orbital": {"eV": 2.73, "percent_on_the_guest": 0}}, "-2": {"nearest_atoms_Å": {"O": [2.25, 2.26, 2.26, 2.29, 2.29, 2.3]}, "guest_off_its_site_Å": 0.26, "largest_move_of_a_host_atom_Å": 0.76, "the_cell's_moment_μB": 0, "highest_filled_orbital": {"eV": 1.36, "percent_on_the_guest": 25}, "lowest_empty_orbital": {"eV": 2.84, "percent_on_the_guest": 0}}}}, "HSE06": {"moments_and_shares": "Hirshfeld's and Voronoi's, in our DFT code", "nearest_atoms_of_the_replaced_atom_Å": {"O": [1.95, 1.95, 1.95, 1.95, 1.95, 1.95]}, "by_charge": {"+1": {"is_settled": false, "nearest_atoms_Å": {"O": [2.08, 2.08, 2.08, 2.09, 2.09, 2.11]}, "guest_off_its_site_Å": 0.02, "largest_move_of_a_host_atom_Å": 0.33, "the_cell's_moment_μB": 1, "moment_on_the_guest_μB": 0.0, "highest_filled_orbital": {"eV": -0.4, "percent_on_the_guest": 0}, "lowest_empty_orbital": {"eV": 1.12, "percent_on_the_guest": 1}}, "0": {"is_settled": false, "nearest_atoms_Å": {"O": [2.08, 2.08, 2.08, 2.09, 2.09, 2.09]}, "guest_off_its_site_Å": 0.0, "largest_move_of_a_host_atom_Å": 0.32, "the_cell's_moment_μB": 0, "highest_filled_orbital": {"eV": -0.39, "percent_on_the_guest": 0}, "lowest_empty_orbital": {"eV": 3.89, "percent_on_the_guest": 0}}, "-2": {"is_settled": false, "nearest_atoms_Å": {"O": [2.27, 2.27, 2.28, 2.29, 2.29, 2.29]}, "guest_off_its_site_Å": 0.23, "largest_move_of_a_host_atom_Å": 0.74, "the_cell's_moment_μB": 0, "highest_filled_orbital": {"eV": 1.58, "percent_on_the_guest": 26}, "lowest_empty_orbital": {"eV": 4.02, "percent_on_the_guest": 0}}}}, "DD-RSH-CAM": {"moments_and_shares": "Hirshfeld's and Voronoi's, in our DFT code", "nearest_atoms_of_the_replaced_atom_Å": {"O": [1.95, 1.95, 1.95, 1.95, 1.95, 1.95]}, "by_charge": {"+2": {"is_settled": false, "nearest_atoms_Å": {"O": [2.0, 2.01, 2.05, 2.05, 2.09, 2.25]}, "guest_off_its_site_Å": 0.22, "largest_move_of_a_host_atom_Å": 1.48, "the_cell's_moment_μB": 0, "highest_filled_orbital": {"eV": -0.27, "percent_on_the_guest": 0}, "lowest_empty_orbital": {"eV": 4.62, "percent_on_the_guest": 15}}, "+1": {"is_settled": false, "nearest_atoms_Å": {"O": [2.07, 2.08, 2.08, 2.08, 2.09, 2.11]}, "guest_off_its_site_Å": 0.03, "largest_move_of_a_host_atom_Å": 0.32, "the_cell's_moment_μB": 1, "moment_on_the_guest_μB": 0.0, "highest_filled_orbital": {"eV": -0.37, "percent_on_the_guest": 0}, "lowest_empty_orbital": {"eV": 2.58, "percent_on_the_guest": 1}}, "0": {"is_settled": false, "nearest_atoms_Å": {"O": [2.07, 2.08, 2.08, 2.08, 2.09, 2.09]}, "guest_off_its_site_Å": 0.0, "largest_move_of_a_host_atom_Å": 0.28, "the_cell's_moment_μB": 0, "highest_filled_orbital": {"eV": -0.37, "percent_on_the_guest": 0}, "lowest_empty_orbital": {"eV": 4.84, "percent_on_the_guest": 0}}, "-2": {"is_settled": false, "nearest_atoms_Å": {"O": [2.28, 2.28, 2.28, 2.28, 2.29, 2.29]}, "guest_off_its_site_Å": 0.21, "largest_move_of_a_host_atom_Å": 0.72, "the_cell's_moment_μB": 0, "highest_filled_orbital": {"eV": 1.85, "percent_on_the_guest": 29}, "lowest_empty_orbital": {"eV": 4.98, "percent_on_the_guest": 0}}}}}, "structure": {"host": {"relaxed_in": "r²SCAN", "relaxed_by": "our DFT code", "cell": {"a": 3.907}, "sites": [["Sr", "1a", 0, 0, 0], ["Ti", "1b", 0.5, 0.5, 0.5], ["O", "3c", 0, 0.5, 0.5]], "starting_structure": "a measured one from the Crystallography Open Database"}, "defect_in_r²SCAN": {"supercell_vectors_Å": [[3.907, 7.813, 3.907], [3.907, 3.907, -7.813], [-3.907, 7.813, -3.907]], "the_16_nearest_atoms_from_the_guest_by_charge_Å": {"+1, not settled": [["O", 0.07, -0.25, -2.06], ["O", -0.03, 0.24, 2.07], ["O", -0.23, -2.07, 0.21], ["O", 0.23, 2.07, -0.19], ["O", 2.08, -0.25, 0.04], ["O", -2.09, 0.23, -0.18], ["Sr", -1.97, -1.98, -1.95], ["Sr", 1.98, -1.98, -1.96], ["Sr", 1.98, 1.99, 1.96], ["Sr", 1.97, -1.99, 1.98], ["Sr", -1.96, 2.0, 1.98], ["Sr", 2.0, 1.96, -1.99], ["Sr", -1.95, 2.02, -2.0], ["Sr", -1.99, -2.0, 2.03], ["Ti", 0.02, 0.03, -3.93], ["Ti", 0.02, -3.94, 0.0]], "0": [["O", 0.02, 0.27, 2.07], ["O", 2.06, -0.29, -0.02], ["O", -0.03, -0.27, -2.07], ["O", -2.07, 0.29, 0.03], ["O", 0.25, 2.07, -0.23], ["O", -0.28, -2.07, 0.21], ["Sr", -1.98, 1.98, -1.97], ["Sr", -1.99, -1.98, -1.97], ["Sr", 1.97, -1.99, -1.98], ["Sr", 1.98, -1.97, 1.99], ["Sr", -1.97, 2.0, 1.99], ["Sr", 1.99, 1.98, 1.98], ["Sr", -2.01, -1.97, 2.01], ["Sr", 2.01, 1.98, -2.0], ["Ti", 0.02, -3.93, 0.03], ["Ti", -0.01, 3.94, -0.01]], "-2": [["O", -0.1, -2.09, -0.82], ["O", -0.78, 0.18, 2.11], ["O", 2.11, 0.79, -0.1], ["O", 0.04, 0.49, -2.24], ["O", -2.24, 0.05, -0.48], ["O", -0.4, 2.26, 0.02], ["Sr", 1.93, -1.87, 1.88], ["Sr", 1.77, 2.17, 1.9], ["Sr", -2.16, -1.87, 1.82], ["Sr", 1.91, -1.77, -2.17], ["Sr", -2.15, -1.82, -2.16], ["Sr", 1.86, 2.18, -2.12], ["Sr", -2.13, 2.2, 1.82], ["Sr", -2.05, 2.1, -2.08], ["Ti", -0.11, -3.77, -0.18], ["Ti", -0.17, 0.17, 3.81]]}}}, "notes": {"on all the methods": ["The perfect crystal gains by a distortion that a defect or a carrier set off in another calculation, so it is probably unstable at 0 K. These numbers count from the undistorted form, and a state whose cell has taken up that distortion comes out too low.", "Charges from +2 to −2 were calculated, in a supercell of 60 atoms whose images lie 9.6 Å apart. There, at one mean-value k-point, away from Γ, VASP relaxed 55 defect structures with PBEsol, and then, with r²SCAN, the best at each charge that the defect held. A relaxation stops, often at its first step in the second functional, once it is predicted to gain under 4 meV more in the first or 8 meV in the second (16 after its first step), and that gain is counted. One that runs out of steps may have up to 50 meV left. The size correction (after Kumagai and Oba) uses a static permittivity taken as over 200. In our DFT code's perturbation theory with r²SCAN a polar vibration is imaginary, at 91i cm⁻¹, so the crystal has no static permittivity of its own, and that vibration is taken as real and very soft. Of the structures in PBEsol, 36 began from random distortions, at charges of 0, −1 and −2, and nine of these came to no usable end. Where PBEsol left other forms near the best there, the lowest few were relaxed in r²SCAN too. That stage found no clearly lower state that is counted.", "An electron that might trap itself beside it wasn't sought.", "Only the nearest neighbours are listed, so longer bonds may be left out.", "Every value leaves out spin–orbit coupling, which in r²SCAN narrows the host's gap by 0.02 eV (1%).", "The host was relaxed with its symmetry kept. On a coarser k-mesh that both codes took, VASP's gap with the supercell's PAW files differs from our DFT code's in HSE06 by −0.077 eV (−2.3%), and in DD-RSH-CAM by −0.089 eV (−2.1%). The conduction-band bottom is set by our DFT code's gap, so depths below it from VASP's cells would change by as much against VASP's own.", "DD-RSH-CAM's share of exact exchange comes from the electronic permittivity in r²SCAN, and wasn't made self-consistent. Fitted to the screening in the random-phase approximation on r²SCAN's bands, its inverse range is 1.43 Å⁻¹.", "The search can still miss a lower structure. In 91 settled defects of a random sample, twelve further random starting structures at each charge that they held lowered the least energy at some Fermi level by over 0.1 eV in 11, in r²SCAN's first supercell. The median of those falls was 0.4 eV (17% of the gap), and the largest 1.9 eV. Counting unstable charges too, 27 of 424 states fell by over 0.1 eV. This record's values include no such further random structures.", "To scale any error here, 0.1 eV is 3% of this crystal's gap in HSE06. The tests and other runs of ours that the methods' notes cite mostly used earlier builds of the programs."], "on r²SCAN": ["Aligned by the mean electrostatic potential, HSE06's valence-band top lies 0.70 eV below r²SCAN's, and its conduction-band bottom 0.39 eV above r²SCAN's, whose gap is 2.24 eV with the supercell's settings. Unless it is said below, a deep level stays put while those edges move, so its depth changes by that edge's shift.", "With r²SCAN, VASP also relaxed the states that are stable or nearly so in a larger supercell, of 130 atoms whose images lie 12.4 Å apart, and corrected them likewise. That changed their energies by −0.07 eV at +1 with the hole trapped, −0.17 eV at +1 with the hole trapped in another way, −0.14 eV at 0 and −0.09 eV at −2. One more state was run in that cell, but at a charge of −1, a carrier that was held in the first cell didn't stay localised there by our test, which can be too strict, so its energy is less sure. The results include those changes, while the structures and the relaxation that follows a capture are the first cell's. Any other charge takes the change of the nearest one that was repeated without a trapped carrier. Counting from the valence-band top, the first cell alone gave (+1/0) at 0.15 eV; (0/−2) at 3.08 eV. Not all of that is settled. A still larger cell might move the formation energy by up to as much again, either way.", "The level (0/−2) takes more than one electron at once (negative U), and there the charge −1 lies 0.40 eV higher.", "At a charge of 0, it has 6 O at 2.09 Å, where Ti had 6 O at 1.95 Å. At a charge of −2, it has 6 O at 2.25 to 2.30 Å, where Ti had 6 O at 1.95 Å, and lies 0.3 Å off the site, and 3 O atoms have moved 0.7 to 0.8 Å off their sites. At a charge of +1 the defect has the localised hole. 58% of its orbital is on one O, with 29% in all on four more O nearby. The first O's 2 bonds to Ti, of 1.94 to 1.97 Å, lengthen by between 0.09 and 0.12 Å, and its 4 bonds to Sr, of 2.66 to 2.85 Å, change by between −0.03 and +0.10 Å. Farther out, one O at 2.71 Å moves most, by 0.22 Å.", "At a charge of +2 it or the atoms near it can rearrange, but the best such structure that was found misses being stable by 0.57 eV where it comes nearest: it has 6 O at 2.01 to 2.23 Å, where Ti had 6 O at 1.95 Å, and one O atom has moved 1.4 Å off its site, and two O have formed a bond of 1.55 Å.", "The following capture's numbers are only for information, and aren't settled, since a carrier didn't stay localised in the larger supercell. At a charge of −2 the defect can capture a hole from the valence-band top, which frees 2.71 eV. The atoms then move, by 4.1 amu^½ Å in mass-weighted distance, and give 1.02 eV to phonons, so the emission peaks at 1.69 eV. Of that relaxation, 0.28 eV is the correction for the cell's size, mostly for the ions' polarisation beyond it. The motion and its forces are only those within the cell. By the forces that set off that motion, the phonons' mean energy is 64 meV, and so the Huang–Rhys factor is 16. That makes the band 0.60 eV wide at half its height in the cold, and 0.66 eV at 300 K. The two states' parabolas cross 0.70 eV up, which is the classical barrier to capture without light. Any error in HSE06's gap passes into these energies. This capture is at the level (−1/−2), 2.71 eV above the valence-band top and 0.62 eV below the conduction-band bottom. That isn't among the levels above, since the state at a charge of −1 misses being stable by 0.40 eV where it comes nearest. In that state, with one unpaired electron, it has 6 O at 2.14 to 2.17 Å, where Ti had 6 O at 1.95 Å.", "Spin–orbit coupling is left out, and could move a level in the 6p shell of Pb by half an eV or more, though hardly one in its 6s shell. That near the conduction-band bottom, and at so high a charge, (0/−2) may not lie in the gap at all, given the error of the correction for the cell's size.", "A hole traps itself beside it by 0.15 eV, and in the perfect crystal by perhaps 0.15 eV, so the defect hardly binds it, and the energy and levels at a charge of +1 aren't counted.", "These numbers aren't settled, and are only for information. With the Fermi level at the valence-band top, the formation energy came out at 1.46 eV at a charge of +2 and 0.89 eV at +1. A localised carrier's energy is from an orbital of the distorted cell without it, and moves with its band edge from r²SCAN to HSE06. Counted from the valence-band top, the runs put the level (+1/0) at 0.15 eV.", "O₂ is taken as no richer than at 1000 K and 1 bar, and all else is at 0 K.", "The level (0/−2) lies inside r²SCAN's own conduction band, and would leave the gap if it moved with that edge to HSE06's. In such a compound of Ti, HSE06's gap may be too wide as well as too narrow, and the levels' depths err with it. The edges' error also passes into the formation energies of charged states, and of those with a shallow or localised carrier.", "The chemical potentials rest on energies at 0 K in r²SCAN, by our DFT code, of the elements, the host and any competing phases, each relaxed within its symmetry and searched for lower magnetic states in small cells. Those phases were picked from lists of known and predicted crystals by earlier calculations and learned potentials' estimates, so one may have been missed. Unmeasured cells that seem to be only the host with a little of the guest weren't counted."], "on HSE06": ["Our DFT code then relaxed the perfect cell and five of the defect's structures in HSE06, on the same lattice. The perfect cell's atoms hardly moved. The valence-band top is the perfect cell's highest level, moved by HSE06's step from its k-point to the true top, and the gap of 3.3 eV is HSE06's by our DFT code.", "The study in r²SCAN has these doubts. A hole traps itself beside it by 0.15 eV, and in the perfect crystal by perhaps 0.15 eV, so the defect hardly binds it, and the energy and levels at a charge of +1 aren't counted. The hybrid started only from its structures, so a level beside a charge of +1 isn't settled here either.", "At each structure's end our DFT code searched for a lower electronic state, with the net spin free. The atoms were held in that search, so it can miss a state that is lower only once they have moved. For the states that count it found none more than 0.03 eV lower.", "With r²SCAN, VASP also relaxed the states that are stable or nearly so in a larger supercell, of 130 atoms whose images lie 12.4 Å apart, and corrected them likewise. That changed their energies by −0.17 eV at +1, −0.14 eV at 0 and −0.09 eV at −2. One more state was run in that cell, but at a charge of −1, a carrier that was held in the first cell didn't stay localised there by our test, which can be too strict, so its energy is less sure. HSE06 wasn't run in that cell, and its energies at those charges are given the same changes. Any other charge takes the change of the nearest one that was repeated without a trapped carrier. Where its own hole is spread and not trapped, that state takes the change of the one without it.", "As the Fermi level rises through the gap, the defect's charge seems to go from +1 to 0, then −2. (+1/0) isn't settled, and came out 0.12 eV above the valence-band top and 3.21 eV below the conduction-band bottom. (0/−2) lies 3.04 eV above the valence-band top and 0.29 eV below the conduction-band bottom. It takes more than one electron at once (negative U), and there the charge −1 lies 0.46 eV higher.", "Counting from the valence-band top, the study from r²SCAN's energies, in the same gap, has (+1/0) at 0.15 eV; (0/−2) at 3.11 eV. That study's energy at a charge of +1 isn't plain r²SCAN's, whose self-interaction tends to spread a carrier. The trapped hole's energy is taken from its orbital, as calculated in the same structure without that carrier. Not all of that study's levels are settled.", "At a charge of 0, it has 6 O at 2.09 Å, where Ti had 6 O at 1.95 Å. At a charge of +1, with one unpaired electron and 66% of the atoms' spin on one O, it has 6 O at 2.08 to 2.11 Å, where Ti had 6 O at 1.95 Å. At a charge of −2, it has 6 O at 2.28 Å, where Ti had 6 O at 1.95 Å, and 3 O atoms have moved 0.7 Å off their sites.", "At a charge of +2 it can rearrange, but the best such structure that was found misses being stable by 0.28 eV where it comes nearest: it has 6 O at 2.00 to 2.24 Å, where Ti had 6 O at 1.95 Å, and one O atom has moved 1.4 Å off its site, and two O have formed a bond of 1.48 Å.", "The defect's own relaxation in HSE06 gained 0.10 eV at +2, 0.05 eV at +1, 0.04 eV at 0, 0.08 eV at −1 and 0.08 eV at −2.", "The following capture's numbers are only for information, and aren't settled, since one of its two states isn't counted as stable. At a charge of −2 the defect can capture a hole from the valence-band top, which frees 2.58 eV. The atoms then move, by 4.0 amu^½ Å in mass-weighted distance, and give 1.12 eV to phonons, so the emission peaks at 1.47 eV. Of that relaxation, 0.31 eV is the correction for the cell's size, mostly for the ions' polarisation beyond it. The motion and its forces are only those within the cell. By the forces that set off that motion, the phonons' mean energy is 69 meV, and so the Huang–Rhys factor is 16. That makes the band 0.66 eV wide at half its height in the cold, and 0.70 eV at 300 K. The two states' parabolas cross 0.48 eV up, which is the classical barrier to capture without light. Any error in HSE06's gap passes into these energies. This capture is at the level (−1/−2), 2.58 eV above the valence-band top and 0.75 eV below the conduction-band bottom. That isn't among the levels above, since the state at a charge of −1 misses being stable by 0.46 eV where it comes nearest. In that state, with one unpaired electron, it has 6 O at 2.17 Å, where Ti had 6 O at 1.95 Å.", "Spin–orbit coupling is left out, and could move a level in the 6p shell of Pb by half an eV or more, though hardly one in its 6s shell. That near the conduction-band bottom, and at so high a charge, (0/−2) may not lie in the gap at all, given the error of the correction for the cell's size.", "In such a compound of Ti, HSE06's gap may be too wide as well as too narrow, and the levels' depths err with it.", "The search can miss holes that are trapped on separate anions, and the hybrid was given a further start for them only where its notes say so, on one choice of atoms. So a state with several holes may lie lower than any here, by some tenths of an eV or more, which would move or add levels on the valence band's side."], "on DD-RSH-CAM": ["Our DFT code then relaxed the perfect cell and five of the defect's structures in DD-RSH-CAM, on the same lattice. The perfect cell's atoms hardly moved. The valence-band top is the perfect cell's highest level, moved by DD-RSH-CAM's step from its k-point to the true top, and the gap of 4.3 eV is DD-RSH-CAM's by our DFT code. DD-RSH-CAM's share of exact exchange falls from 100% at short range to 18% at long range, which is the inverse of the crystal's electronic permittivity, and is half way between at 0.3 Å. Where a band edge is made of d levels whose shell isn't full, DD-RSH-CAM's gap can be far too wide: by 1 to 3 eV in the monoxides from MnO to NiO (Liu et al., 2020, J. Phys.: Condens. Matter 32, 015502). In our tests it is 0.7 eV too wide in TiO₂, whose shell is empty, and in LiCoO₂, whose cobalt has no moment, it is 6.5 eV where HSE06 gives 4.2.", "The study in r²SCAN has these doubts. A hole traps itself beside it by 0.15 eV, and in the perfect crystal by perhaps 0.15 eV, so the defect hardly binds it, and the energy and levels at a charge of +1 aren't counted. The hybrid started only from its structures, so a level beside a charge of +1 isn't settled here either.", "At a charge of +2, some of the holes are in a bond between the host's own O atoms. In DD-RSH-CAM the lowest such bond that we found in the perfect crystal, calculated likewise, has its own level (+2/0) 1.04 eV above the valence-band top. The defect's state in DD-RSH-CAM lies 1.17 eV higher than it would with such holes in such bonds far away (by that bond's energy in the first supercell), so they are taken as the host's, and that method counts no charge from +2 up. Whether a charge more positive than +1 is stable isn't known.", "At each structure's end our DFT code searched for a lower electronic state, with the net spin free. The atoms were held in that search, so it can miss a state that is lower only once they have moved. For the states that count it found none more than 0.03 eV lower.", "With r²SCAN, VASP also relaxed the states that are stable or nearly so in a larger supercell, of 130 atoms whose images lie 12.4 Å apart, and corrected them likewise. That changed their energies by −0.17 eV at +1, −0.14 eV at 0 and −0.09 eV at −2. One more state was run in that cell, but at a charge of −1, a carrier that was held in the first cell didn't stay localised there by our test, which can be too strict, so its energy is less sure. DD-RSH-CAM wasn't run in that cell, and its energies at those charges are given the same changes. Any other charge takes the change of the nearest one that was repeated without a trapped carrier. Where its own hole is spread and not trapped, that state takes the change of the one without it.", "As the Fermi level rises through the gap, the defect's charge seems to go from +2 to +1, then 0, then −2. (+2/+1) isn't settled, and came out 0.05 eV above the valence-band top and 4.22 eV below the conduction-band bottom. (+1/0) isn't settled, and came out 0.80 eV above the valence-band top and 3.47 eV below the conduction-band bottom. (0/−2) lies 3.63 eV above the valence-band top and 0.63 eV below the conduction-band bottom. It takes more than one electron at once (negative U), and there the charge −1 lies 0.47 eV higher.", "Counting from the valence-band top, the study from r²SCAN's energies, in HSE06's gap of 3.3 eV, has (+1/0) at 0.15 eV; (0/−2) at 3.11 eV. That puts (+1/0) 3.18 eV and (0/−2) 0.22 eV below HSE06's conduction-band bottom. That study's energy at a charge of +1 isn't plain r²SCAN's, whose self-interaction tends to spread a carrier. The trapped hole's energy is taken from its orbital, as calculated in the same structure without that carrier. Not all of that study's levels are settled.", "At a charge of 0, it has 6 O at 2.08 Å, where Ti had 6 O at 1.95 Å. At a charge of +1, with one unpaired electron and 75% of the atoms' spin on one O, it has 6 O at 2.07 to 2.11 Å, where Ti had 6 O at 1.95 Å. At a charge of +2, it has 6 O at 2.00 to 2.25 Å, where Ti had 6 O at 1.95 Å, and one O atom has moved 1.5 Å off its site, and two O have formed a bond of 1.47 Å. At a charge of −2, it has 6 O at 2.28 Å, where Ti had 6 O at 1.95 Å, and 3 O atoms have moved 0.7 Å off their sites.", "The defect's own relaxation in DD-RSH-CAM gained 0.20 eV at +2, 0.13 eV at +1, 0.09 eV at 0, 0.14 eV at −1 and 0.16 eV at −2.", "The following capture's numbers are only for information, and aren't settled, since one of its two states isn't counted as stable. At a charge of −2 the defect can capture a hole from the valence-band top, which frees 3.16 eV. The atoms then move, by 3.8 amu^½ Å in mass-weighted distance, and give 1.17 eV to phonons, so the emission peaks at 1.99 eV. Of that relaxation, 0.32 eV is the correction for the cell's size, mostly for the ions' polarisation beyond it. The motion and its forces are only those within the cell. By the forces that set off that motion, the phonons' mean energy is 73 meV, and so the Huang–Rhys factor is 16. That makes the band 0.69 eV wide at half its height in the cold, and 0.73 eV at 300 K. The two states' parabolas cross 0.85 eV up, which is the classical barrier to capture without light. Any error in DD-RSH-CAM's gap passes into these energies. This capture is at the level (−1/−2), 3.16 eV above the valence-band top and 1.11 eV below the conduction-band bottom. That isn't among the levels above, since the state at a charge of −1 misses being stable by 0.47 eV where it comes nearest. In that state, with one unpaired electron, it has 6 O at 2.18 Å, where Ti had 6 O at 1.95 Å.", "Spin–orbit coupling is left out, and could move a level in the 6p shell of Pb by half an eV or more, though hardly one in its 6s shell. That near the valence-band top, and at so high a charge, (+2/+1) may not lie in the gap at all, given the error of the correction for the cell's size.", "The search can miss holes that are trapped on separate anions, and the hybrid was given a further start for them only where its notes say so, on one choice of atoms. So a state with several holes may lie lower than any here, by some tenths of an eV or more, which would move or add levels on the valence band's side.", "This Pb has no valence electron left to give once the defect's charge is 0, so at +2 the further holes are on the host's atoms."]}, "run_times": ["HSE06 single point, with a search for lower states, in our DFT code, 2 runs (60 atoms): 207 to 236 s each on 8 vCPUs (AMD EPYC).", "HSE06 relaxation, with a search for lower states, in our DFT code, 6 runs (60 atoms): 83 to 1,247 s each on 8 vCPUs (AMD EPYC, Intel Xeon).", "HSE06 band edges of the host in our DFT code (5 atoms): 6 s on 16 vCPUs (AMD EPYC).", "DD-RSH-CAM single point, with a search for lower states, in our DFT code, 2 runs (60 atoms): 386 to 387 s each on 8 vCPUs (AMD EPYC).", "DD-RSH-CAM relaxation, with a search for lower states, in our DFT code, 6 runs (60 atoms): 120 to 1,859 s each on 8 vCPUs (AMD EPYC, Intel Xeon).", "DD-RSH-CAM band edges of the host in our DFT code (5 atoms): 7 s on 16 vCPUs (AMD EPYC).", "HSE06 single point of a reference in our DFT code, 2 runs (1 to 2 atoms): 18 to 37 s each on 8 vCPUs (AMD EPYC).", "r²SCAN single point, with a search for lower states, in our DFT code, 4 runs (60 atoms): 30 to 51 s each on 8 vCPUs (AMD EPYC).", "r²SCAN single point of a reference in our DFT code, 2 runs (1 to 2 atoms): 4 to 6 s each on 8 vCPUs (AMD EPYC)."]}